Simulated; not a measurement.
{"formula": "Sr2FeRuO6", "space_group": "C2/m", "property": "surface energy and band edges", "of": {"face": "(1 1 -2)", "terminations": ["SrO, with O at 0.17 Å and Fe at 0.55 Å beneath it as cut", "O, with Ru at 0.50 Å beneath it as cut"]}, "method": {"name": "r²SCAN+U (U = 2.5 eV on Fe) on a slab, with HSE06 for the band edges that are marked so", "program": "dft"}, "notes": ["The slab's two sides differ, so its energy and stress are their means, and any pair of numbers is in the order of the terminations.", "With a U, the d or f electrons at a face may have several states, and no other was sought.", "The slab is bare and stoichiometric. A learned potential (PET-OMat) chose its cut and starting positions, from which r²SCAN+U relaxed it, with its middle held.", "The remaining notes are on the crystal's structure and ground state.", "r²SCAN+U can choose the wrong magnetic order, or give one to a crystal that really has none."], "caution": "Some of these results are doubtful; see the notes after them.", "values": {"mean_surface_energy_J_per_m2": null, "ionisation_energy_eV": null, "electron_affinity_eV": null}, "structure": {"cell": {"a": 9.604, "b": 5.537, "c": 5.577, "beta": 125.46}, "sites": [["Sr", "4i", 0.2498, 0, 0.7485], ["Fe", "2a", 0, 0, 0], ["Ru", "2d", 0, 0.5, 0.5], ["O", "4i", 0.2532, 0, 0.2094], ["O", "8j", 0.0226, 0.2526, 0.2765]], "relaxed_in": "r²SCAN+U (U = 2.5 eV on Fe)", "starting_structure": "a calculated one from the Alexandria database", "slab": {"atoms": 100, "thickness_A": 23.7, "surface_cell": {"a": 5.55, "b": 9.57, "gamma": 106.6}}}, "ground_state": {"method": "r²SCAN+U", "program": "dft", "energy_above_hull_meV_per_atom": 0, "magnetic_order": "antiferromagnetic"}, "notes_on_the_results": {"notes": ["The slab, or the cell that it's set against, may not have kept the crystal's state of spins and orbitals, since the slab has under a quarter of that cell's gap. So its figures are unreliable, and none is given as a value.", "The cut breaks 27.5 Sr–O (2.54 to 3.04 Å), 5.9 Fe–O (1.98 to 2.02 Å) and 3.9 Ru–O (1.94 to 1.95 Å) bonds per nm², for the two new faces together.", "The remaining notes are on the crystal's structure and ground state.", "In its magnetic order, a distortion strains the crystal by up to 0.2% and shifts atoms by up to 0.06 Å, which is averaged out in the structure that is given.", "The crystal has moments on Ru, which has no U, and in our tests on such compounds the gap in r²SCAN+U was typically a third of HSE06's.", "The ground state leaves out spin–orbit coupling, which is strong on Ru, and can change or remove the moments, and with them the order and any gap."], "on_the_method": {"known_error": "None applies, since it gives no value."}}, "run_times": {"this_property": ["The learned potential PET-OMat, first guess at the structure, which DFT may not use (20 atoms): 10 s on 4 vCPUs (AMD EPYC).", "The learned potential PET-OMat, screening and relaxations of candidate slabs, 4 runs: from 66 s (at most 96 atoms, 1 face) to 4.3 min (at most 200 atoms, 1 face) on 16 vCPUs, summing to 11 min.", "r²SCAN+U single point, 28 runs (spin-polarised): from 26 s (20 atoms, 72 k-points) to 50 min (100 atoms, 60 k-points, cell with vacuum) on 16 vCPUs, summing to 5.9 h.", "r²SCAN+U single point, 2 runs (100 atoms, 60 k-points, spin-polarised, cell with vacuum): 21 to 29 min each on 32 vCPUs (Intel Xeon).", "r²SCAN+U relaxation in a fixed cell, 12 runs (spin-polarised, cell with vacuum): from 2.2 min (60 atoms, 6 k-points, 10 steps) to 53 min (100 atoms, 28 k-points, 18 steps) on 16 vCPUs (Intel Xeon), summing to 2.7 h.", "HSE06 single point (20 atoms, 32 k-points, spin-polarised): 62 s on 16 vCPUs (AMD EPYC).", "r²SCAN+U single point with band energies, 3 runs (spin-polarised): from 17 s (20 atoms, 32 k-points, bands at 1 k-point) to 26 min (100 atoms, 60 k-points, bands at 22 k-points, cell with vacuum) on 16 vCPUs (Intel Xeon), summing to 47 min.", "HSE06 single point, 4 runs (60 atoms, 12 k-points, spin-polarised, cell with vacuum): 11 to 25 min each on 16 vCPUs, summing to 67 min.", "Together these used 198 vCPU-hours.", "These runs were for 6 cuts of its faces together."]}}